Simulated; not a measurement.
{"formula": "SrCa2CdBr8", "space_group": "P2/m", "property": "relaxed structure and formation energy", "method": {"name": "r²SCAN+rVV10", "program": "dft"}, "notes": ["A learned potential took the relaxation's first steps, and DFT finished it. No distortion of lower symmetry was looked for, except any that an order of spins or orbitals brings, so the crystal may be unstable against one.", "The hull is built from a list of measured and predicted phases of these elements, in the same method. Most of those were relaxed by a learned potential and then loosely by DFT, which in a few left the potential's cell as it was.", "A label such as Br1 counts that element's sites, in the structure's order.", "Our list of phases has no other structure of this formula, so none was compared.", "The gap of a halide in r²SCAN+rVV10 is typically 25 to 35% too narrow, by our tests."], "values": {"formation_energy_eV_per_atom": -1.979, "energy_above_hull_meV_per_atom": 38, "cohesive_energy_eV_per_atom": 3.61, "band_gap_eV": 3.78, "gap_is_direct": true, "least_direct_gap_eV": 3.78, "density_g_per_cm3": 3.93, "volume_Å3_per_atom": 32.34, "magnetic_order": "none", "dimensions_of_bonding": 3, "is_polar": false, "nearest_neighbours_Å": {"Cd–Br": 2.76, "Ca–Br": 2.89, "Sr–Br": 3.01}, "neighbours": {"Sr": "6 Br (2 at 3.01 and 4 at 3.02 Å) [SrBr₆ octahedron, angles 79 to 101°]", "Ca": "6 Br (4 at 2.89 and 2 at 2.90 Å) [CaBr₆ octahedron, angles 79 to 97°]", "Cd": "6 Br (4 at 2.76 and 2 at 2.84 Å) [CdBr₆ octahedron]", "Br1": "2 Ca at 2.89 Å and 1 Sr at 3.01 Å", "Br2": "1 Cd at 2.84 Å and 2 Ca at 2.89 Å", "Br3": "1 Cd at 2.76 Å, 1 Ca at 2.90 Å and 1 Sr at 3.02 Å"}, "lowest_mixture_of_other_formulas": [{"formula": "CaBr2", "space_group": "R-3m", "share_of_atoms": 0.5, "formation_energy_eV_per_atom": -2.298, "structure_is_from": "Alexandria"}, {"formula": "CdBr2", "space_group": "P6_3mc", "share_of_atoms": 0.25, "formation_energy_eV_per_atom": -1.048, "structure_is_from": "the Materials Project"}, {"formula": "SrBr2", "space_group": "P4/n", "share_of_atoms": 0.25, "formation_energy_eV_per_atom": -2.424, "structure_is_from": "the Materials Project"}], "energy_above_that_mixture_meV_per_atom": 38}, "structure": {"cell": {"a": 6.523, "b": 8.634, "c": 6.89, "beta": 90.25}, "sites": [["Sr", "1a", 0, 0, 0], ["Ca", "2l", 0.5, 0.2584, 0.5], ["Cd", "1b", 0, 0.5, 0], ["Br", "2m", 0.2629, 0, 0.6424], ["Br", "2n", 0.2474, 0.5, 0.6618], ["Br", "4o", 0.2463, 0.27, 0.1542]], "relaxed_in": "r²SCAN+rVV10", "before_relaxation": {"source": "a calculated one from the Alexandria database", "space_group": "P2/m", "cell": {"a": 6.757, "b": 8.81, "c": 6.973, "beta": 90.31}, "sites": [["Sr", "1a", 0, 0, 0], ["Ca", "2l", 0.5, 0.258, 0.5], ["Cd", "1b", 0, 0.5, 0], ["Br", "2m", 0.2821, 0, 0.6582], ["Br", "2n", 0.2696, 0.5, 0.6753], ["Br", "4o", 0.2268, 0.2694, 0.1691]]}}, "notes_on_the_results": {"notes": ["Through its 6 Br, Sr shares edges with 2 Cd, and corners with 8 Ca. Through its 6 Br, Ca shares edges with 2 Ca, and corners with 4 Sr and 4 Cd. Through its 6 Br, Cd shares edges with 2 Sr, and corners with 8 Ca.", "The formation energy is relative to fcc Sr (ferromagnetic in r²SCAN+rVV10, unlike the real metal; the moments lower that metal by about 8 meV per Sr atom), fcc Ca, hcp Cd and solid Br₂.", "The CaBr₂ in the mixture lies 7 meV per atom below a measured form, which is in space group Pnnm (COD 4031227).", "No moments survive from a start with parallel spins.", "The band gap is direct, at Γ."], "on_the_method": {"known_error": "On compounds with a large volume per atom in our tests, it missed measured formation enthalpies by 0.06 eV per atom and volumes by 1.7% on average. Its competing phases and elements may have used any of our builds. Put on one zero, their energies agreed within 0.13 meV per atom in nine of ten, but about one magnetic run in fifty ended in another state."}}, "run_times": {"relaxation_and_ground_state": ["The learned potential PET-MAD, first guess at the structure, which DFT may not use (12 atoms): 10 s on 4 vCPUs (AMD EPYC).", "r²SCAN+rVV10 single point (12 atoms, 24 k-points, spin-polarised): 19 s on 4 vCPUs (Intel Xeon).", "r²SCAN+rVV10 single point (12 atoms, 96 k-points): 12 s on 16 vCPUs (Intel Xeon).", "r²SCAN+rVV10 relaxation (12 atoms, 24 k-points, 5 steps): 21 s on 16 vCPUs (Intel Xeon).", "r²SCAN+rVV10 single point with band energies (12 atoms, 24 k-points, bands at 68 k-points): 16 s on 16 vCPUs (Intel Xeon).", "r²SCAN+rVV10 single point with band energies (12 atoms, 24 k-points, bands at 5 k-points): 16 s on 4 vCPUs (Intel Xeon).", "Together these used 16 vCPU-minutes."]}}